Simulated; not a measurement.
{"formula": "LaFeGe3", "space_group": "I4mm", "property": "surface energy and work function", "of": {"face": "(1 0 1)", "terminations": ["half a plane of La, with Ge at 0.97 Å beneath it as cut", "half a plane of La, with Ge at 1.04 Å beneath it as cut"]}, "method": {"name": "r²SCAN on a slab", "program": "dft", "known_error": "In our r²SCAN tests on four faces of Fe and Ni, work functions were 0.25 to 1.0 eV too low, and Fe's mean surface energy matched measurement; other magnets' are untested."}, "notes": ["Those differ slightly, which adds to the error of any difference between the runs, and can by itself fail a check.", "The slab was started in the crystal's magnetic order, and no other was tried at the face.", "The surface stress is rough: in our test on one face of a metal, it went from 0.8 to 1.9 N/m with the mesh and the thickness.", "The moments are sizes, for each element's outermost atoms, however deep those lie. Each is within a sphere whose radius is about 0.4 of its atom's shortest bond, so a change in that bond at the face changes the value by that alone.", "The cut leaves half of one plane on each side, and a face that ends in a whole plane can have very different values.", "The cut breaks 25.1 La–Ge (3.18 to 3.39 Å), 10.5 La–Fe (3.27 to 3.54 Å), 4.2 Fe–Ge (2.37 Å) and 4.2 Ge–Ge (2.82 Å) bonds per nm², for the two new faces together.", "The slab's two sides differ, so its energy and stress are their means, and any pair of numbers is in the order of the terminations.", "The slab is bare and stoichiometric. A learned potential (PET-OMat) chose its cut and starting positions, from which r²SCAN relaxed it, with its middle held. A reconstruction may have been missed, and no other thickness was tried.", "The remaining notes are on the crystal's structure and ground state.", "r²SCAN puts the magnetic metals Cr, Fe and Co too low in energy beside many of their compounds, so one that has been made can seem unstable, most of all where that element is among its competing phases.", "r²SCAN can give a metal moments that are too large, or that the real one lacks, and can choose the wrong order."], "structure": {"cell": {"a": 4.404, "c": 9.913}, "sites": [["La", "2a", 0, 0, 0], ["Fe", "2a", 0, 0, 0.33], ["Ge", "2a", 0, 0, 0.5633], ["Ge", "4b", 0, 0.5, 0.2404]], "relaxed_in": "r²SCAN", "starting_structure": "a measured one from the Crystallography Open Database", "slab": {"atoms": 30, "thickness_A": 12.1, "surface_cell": {"a": 5.85, "b": 8.55, "gamma": 107.3}}}, "values": {"mean_surface_energy_J_per_m2": 1.16, "work_function_eV": [2.89, 3.01], "mean_tensile_surface_stress_averaged_over_directions_N_per_m": 1.5, "outer_atoms_move_out_from_slab_middle_A": [{"La": -0.26}, {"La": -0.4}], "moment_within_spheres_of_topmost_atoms_μB": [{"Fe": 2.4}, {"Fe": 1.88}], "their_moment_within_spheres_in_the_crystal_μB": [{"Fe": 1.71}, {"Fe": 1.71}]}, "ground_state": {"method": "r²SCAN", "program": "dft", "energy_above_hull_meV_per_atom": 32, "magnetic_order": "ferromagnetic"}, "notes_on_the_results": {"notes": ["Another cut of this face gives 1.17 J/m², as the mean of its two sides."]}, "run_times": {"this_property": ["The learned potential PET-OMat, first guess at the structure, which DFT may not use (5 atoms): 6 s on 4 vCPUs (AMD EPYC).", "The learned potential PET-OMat, screening and relaxations of candidate slabs, 3 runs (at most 96 atoms): from 28 s (1 face) to 2.0 min (12 faces) on 16 vCPUs (AMD EPYC), summing to 3.1 min.", "r²SCAN relaxation in a fixed cell, 3 runs (spin-polarised, cell with vacuum): from 31 s (15 atoms, 81 k-points, 4 steps) to 4.7 min (30 atoms, 35 k-points, 6 steps) on 16 vCPUs (AMD EPYC), summing to 7.7 min.", "r²SCAN single point, 8 runs (spin-polarised): from 32 s (15 atoms, 169 k-points, cell with vacuum) to 6.2 min (30 atoms, 70 k-points, cell with vacuum) on 16 vCPUs (AMD EPYC), summing to 18 min.", "r²SCAN relaxation in a fixed cell (15 atoms, 81 k-points, spin-polarised, cell with vacuum, 5 steps): 6.0 min on 16 vCPUs (AMD EPYC).", "Together these used 9.3 vCPU-hours.", "These runs were for 4 cuts of its faces together."]}}